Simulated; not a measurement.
{"formula": "Cs2NbF6", "space_group": "P-3m1", "property": "lattice thermal conductivity", "of": {"temperature_K": 600}, "method": {"name": "the phonons' Boltzmann equation with three-phonon, four-phonon and isotope scattering but none by spins, and wave-like tunnelling between branches, on forces from r²SCAN", "program": "The DFT code, phono3py 4.13 and FourPhonon 1.3, with our own scripts for the force constants", "known_error": "Our test against measurement left out runs that failed such a check."}, "notes": ["The crystal is taken as perfectly ordered, and any mixing of its elements on one kind of site, as in a solid solution, would usually lower the conductivity, and greatly if their masses differ widely.", "The forces are those of the antiferromagnetic state that was calculated, at 0 K. Heat that the spins carry is left out, and so is their scattering of phonons. That scattering would lower the lattice's part, above all where the spins are disordered. In our test at 300 K, MnF₂, MnO and MnTe, and NiO and Fe₂O₃ with a U, came out at 0.7 to 1.4 times their measured conductivities, but Cr₂O₃ at 3.4 times.", "Wavevectors q are in the reciprocal axes of the conventional cell.", "The remaining notes are on the crystal's structure and ground state.", "r²SCAN can choose the wrong magnetic order, or give one to a crystal that really has none."], "caution": "Some of these results are doubtful; see the notes after them.", "values": {"conductivity_W_per_m_K": null}, "structure": {"cell": {"a": 6.422, "c": 4.855}, "sites": [["Cs", "2d", "1/3", "2/3", 0.3003], ["Nb", "1a", 0, 0, 0], ["F", "6i", 0.1532, 0.8468, 0.7888]], "relaxed_in": "r²SCAN", "starting_structure": "a calculated one from the Materials Project"}, "ground_state": {"method": "r²SCAN", "program": "dft", "energy_above_hull_meV_per_atom": 0, "magnetic_order": "antiferromagnetic", "kind_of_order_is_decided_in_this_method": false}, "notes_on_the_results": {"notes": ["Those differ slightly, which adds to the error of any difference between the runs, and can by itself fail a check.", "The conductivity isn't settled, since the fitted force constants miss the harmonic forces by 7.4%, where the limit is 5%. That is a failure of the fit, which in a magnet or a metal can come of the electrons changing their state as the atoms move.", "The fitted force constants miss the cubic forces by 31.7%, where the limit is 25%. That is a failure of the fit, which in a magnet or a metal can come of the electrons changing their state as the atoms move. In displacements as large as thermal motion's at 600 K the cubic forces are 35.0% of the harmonic ones, and we trust force constants of the lattice at rest only up to 30%. Its phonons' widths are on average 31.9% of their frequencies, counting none as over 100%, where we trust this perturbation theory only up to 8%. Without four-phonon scattering, whose calculated rates are unsure once they are so high, the mean width would be 8.9%. The solution itself came to 0.56 W/(m K), as a mean over directions. That and the figures below may be far off, and count as no values. In our tests, crystals that were too anharmonic mostly came out at 0.4 to 0.9 times their measured conductivities, but CuI at 4 times. The force constants were fitted to the forces in 52 randomly displaced supercells, with Born charges found by perturbation theory with PBEsol+U, on the crystal as relaxed in that, with a U of 3.5 eV on Nb.", "By direction, the solution came to 0.59 W/(m K) in the plane of a and b, and 0.50 along c.", "The heat capacity is 2.09 MJ/(m³ K). In displacements as large as classical thermal motion's, the cubic forces are 35% of the harmonic ones. The strongest bonds set that figure, which says little of a loosely held atom. Over all the modes, most of which carry little heat, the phonons' widths are on average 31.9% of their frequencies, and would be 8.9% without four-phonon scattering. Four-phonon collisions make 34% of the scattering of those that carry the heat.", "Half of the heat is carried by phonons below 37 cm⁻¹, and nine tenths below 218, in a spectrum that reaches 582 and whose widest gap runs from 385 to 455. Half is carried by free paths of over 2.4 nm, in modes that hold 1.4% of the heat capacity. Half is carried by phonons that are faster than 1.7 km/s, and half by those that live longer than 1.4 ps. These medians follow whichever modes still carry the heat, so more scattering can raise them.", "By frequency, in steps of 50 cm⁻¹ from zero, the shares of the heat are 69, 18, 2, 1, 1, 1, 1, 2, 0 and 1%, with 5% above 500. By branch, counted from the lowest at each wavevector, the first 6 carry 21, 26, 30, 3, 2 and 3%, and the other 21 together 16%.", "These are the 8 modes with the largest shares of the heat on this mesh of 1,053 wavevectors, each with its number of equivalent wavevectors, its frequency, speed and lifetime, and their joint share: branch 3 at q = (1/9, 0, 0), ×6, 20 cm⁻¹, 3.0 km/s, 4.4 ps, 4.3%; branch 3 at q = (0, 0, 1/13), ×2, 14 cm⁻¹, 2.6 km/s, 14 ps, 2.9%; branch 3 at q = (0, 1/9, 1/13), ×6, 27 cm⁻¹, 3.1 km/s, 3.5 ps, 2.9%; branch 2 at q = (1/9, 0, 0), ×6, 13 cm⁻¹, 1.9 km/s, 7.0 ps, 2.8%; branch 1 at q = (1/9, 0, 0), ×6, 11 cm⁻¹, 1.6 km/s, 7.6 ps, 2.1%; branch 3 at q = (1/9, 0, 1/13), ×6, 25 cm⁻¹, 2.8 km/s, 2.8 ps, 2.0%; branch 1 at q = (1/9, 0, 1/13), ×6, 14 cm⁻¹, 1.9 km/s, 6.2 ps, 1.8%; branch 3 at q = (1/9, 1/9, 0), ×6, 34 cm⁻¹, 2.9 km/s, 2.6 ps, 1.6%. The modes nearest Γ also stand for the longer waves that the mesh misses, so their shares, and those of the lowest frequencies, depend on the mesh. The four-phonon rates are sampled at random, so the lifetime and share of a mode that is scattered mostly that way can be far off.", "It would be 42% higher without four-phonon scattering, the same with one isotope of each element, and the same by relaxation times. Tunnelling between modes gives 56% of it, or 0.32 W/(m K), which is left out of the shares of the heat above. Our own correction for the longest sound waves, which phono3py's mesh samples poorly, gives 4% of the conductivity. In grains of 100 nm, whose walls scatter every phonon, it is 0.55 W/(m K), or 98% as much. That includes 0.32 W/(m K) of tunnelling, which was calculated again with the walls' scattering added to the modes' widths. Of the heat in those grains, tunnelling aside, half is carried below 38 cm⁻¹ and nine tenths below 248, and the lowest three branches carry 75%. With tunnelling, the conductivity within such a grain is 0.58 W/(m K) along a, 0.58 along b and 0.48 along c. Tunnelling isn't calculated again for the mean values without four-phonon scattering and with one isotope of each element, but is held at 0.32 W/(m K).", "By the fitted force constants, the lowest optical mode at Γ is 61 cm⁻¹, moving the atoms mostly along c, with 100% of its kinetic energy on Cs; and the lowest mode of the waves that double the cell, at M, is 39 cm⁻¹, moving the atoms mostly perpendicular to c, with 48% of its kinetic energy on Cs, 26% on F and 25% on Nb. Under 40 cm⁻¹ the fit can be off by tens of cm⁻¹, and can hide a weak instability. A mode can be low because its atoms are heavy, so these shares needn't show which atom is held most loosely.", "At 600 K its phonons are strongly damped. Heat then also shifts their frequencies, which is left out, and can change the value by a third or more.", "A separate calculation of its harmonic spectrum, by frozen waves, found no imaginary mode at its own wavevectors.", "The remaining notes are on the crystal's structure and ground state.", "Learned potentials relaxed some other structures of this formula and put them higher, and DFT didn't calculate them, so one may still be lower.", "The magnetic order is undecided, since the lowest states are too close to rank with confidence.", "The gap depends on the order: in r²SCAN and on the same k-points, another state, with a net moment of 1.0 μB per formula unit, has a gap that is 0.08 eV narrower.", "Without a U, the gap in r²SCAN of a compound with moments on an open d shell can be several times too narrow."]}, "run_times": {"this_property": ["Drawing of randomly displaced supercells: 2 s on 4 vCPUs (Intel Xeon).", "r²SCAN single point, 55 runs (spin-polarised): from 25 s (54 atoms, 6 k-points) to 3.7 min (90 atoms, 12 k-points) on 16 vCPUs (AMD EPYC), summing to 72 min.", "r²SCAN single point (72 atoms, 6 k-points, spin-polarised): 4.3 min on 16 vCPUs (AMD EPYC).", "PBEsol+U single point, 5 runs (18 atoms, spin-polarised): from 7 s (36 k-points) to 74 s (144 k-points) on 4 vCPUs (Intel Xeon), summing to 2.2 min.", "PBEsol+U search for the lowest filling of the orbitals, 2 runs (18 atoms, 9 k-points, spin-polarised, light settings): 2 to 16 s each on 4 vCPUs (Intel Xeon).", "PBEsol+U relaxation (18 atoms, 36 k-points, spin-polarised, 5 steps): 7 s on 16 vCPUs (Intel Xeon).", "PBEsol+U single point with band energies, 2 runs (18 atoms, 144 k-points, spin-polarised): 10 s (bands at 61 k-points) and 14 s (bands at 47 k-points) on 16 vCPUs (Intel Xeon).", "PBEsol+U DFPT permittivity and Born charges with their ground state (18 atoms, 75 k-points, further k-points of its own for the field's response, spin-polarised): 45 s on 16 vCPUs (AMD EPYC).", "phono3py and FourPhonon, phonon Boltzmann transport with three-phonon scattering and randomly sampled four-phonon processes, after a fit of force constants to given forces (9 atoms, 1,053 three-phonon q-points): 3.2 min on 16 vCPUs (AMD EPYC).", "Together these used 22 vCPU-hours."]}}